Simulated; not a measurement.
{"fragment": "RhCl(CO)2", "formula": "RhC2O2Cl", "covered_by": "Cl*, 3 in the cell, or 3.0 a nm²", "face": "Rh(111)", "about": "Part of a network of reactions for the thermal atomic layer deposition of Rh on itself. The slab was cut from the crystal at rev-vdW-DF2's lattice (a = 3.811 Å), and is 6.6 Å thick, with its lowest 50% of atoms held. In rev-vdW-DF2's tests of this slab with Cl, CO and an adatom, a finer k-mesh than the energies' moved an energy of adsorption by up to 0.01 eV (0.6%), a wider cell (where the site was the same) by 0.04 eV (2.1%), and more held layers by 0.06 eV (3.0%), where the percentages are of those energies' mean size. The clean slab has no moment in rev-vdW-DF2, but r²SCAN+rVV10 has a magnetic state that is 3 meV an atom lower, which isn't used.", "method": "Plane-wave PAW DFT in our DFT code. rev-vdW-DF2 made the structures and vibrations, from starts that learned potentials proposed, and r²SCAN+rVV10, optB88-vdW and RPBE are single points on those structures. optB88-vdW is close kin to rev-vdW-DF2, so their agreement shows little. RPBE has no dispersion, so it binds large fragments too weakly, to the slab and to each other. A star marks what is adsorbed. Energies are electronic, with no zero-point energy unless they say so. PET-MAD ran with D3 dispersion. The slab is Rh64, with its lowest 32 atoms held, in a cell of 1.01 nm² by 25 Å, with a dipole correction. Its k-mesh is 2×2 shifted for structures and 3×3 shifted for energies, which are extrapolated from a Gaussian smearing of 0.2 eV. Each energy had a search for lower electronic states. rev-vdW-DF2's also tested for a magnet, and the other methods have spin only where it found one. In a bond or a structure the slab's atoms are marked (s) and the layer's (l), and z is from the slab's highest atom under the layer alone. Atoms count as bonded within 1.22 times the sum of their covalent radii plus 0.1 Å, and hollows of different stacking aren't told apart. Wavenumbers are with the slab held still, so by the reduced mass the stretch of a bond to one of its atoms is too low, by up to about half where that atom is much the lighter. The layer is held still too, so the stretch of a heavy atom's bond to one of its light atoms can be several times too low. The layer's copies are spectators, and whatever the equation names is added to them. Every structure has that same count, which stay whole on the slab but are arranged anew, and its energy is taken against the layer alone, as its own search arranged it, which needn't be the lowest way. What is added can squeeze the spectators into the rest of a small cell, which can cost more than on a wide face at this coverage. Only a metal atom that is added, bare or in a complex, may bond to spectators, and not if one of its ligands is their like. Any other bond to one counts as another species, and so as another step. Whether such a layer would form, or last at a process's temperature, isn't tested here.", "the_layer_alone_in_rev-vdW-DF2": {"copies_by_their_bonds": {"Cl to 3 Rh": 3}}, "known_errors": ["Against 9 binding energies of H, O and small molecules on Ru, Rh and Ir, derived from measurements, the mean absolute error was 0.33 eV (29% of the mean size) in rev-vdW-DF2, 0.49 (43%) in r²SCAN+rVV10, 0.33 (29%) in optB88-vdW and 0.29 (25%) in RPBE. In rev-vdW-DF2, all of them were too strong. RPBE's error is mostly that of NH₃ and two alkanes, which it binds too weakly or not at all. In rev-vdW-DF2, 7 differences between them of over 0.2 eV (0.61 on average) were 25% off, and 100% had the right sign. So rev-vdW-DF2 missed our pass mark (0.2 eV and 25%, with differences under 50% off and 85% right in sign). Trends between faces are barely tested. No measured case had a halogen, a precursor or a large ligand, or was on Mo or a compound.", "In all 26 whole reactions that were checked against tabulated enthalpies (of metal halides, carbonyls and RuO₄), all four methods put the way from the gaseous precursor to the film too far uphill, by a mean 1.6 to 1.9 eV a molecule (47% to 57% of the mean size). Their spread doesn't show this error, and how it's shared among the steps is unknown.", "That check is of clean faces. Among spectators only two values were checked, water's binding among O on Ru and CO's barrier to burning among O on Rh (with 0.44 of a layer, against the measured 0.5), and the mean absolute error was 0.18 eV (20% of the mean size) in rev-vdW-DF2, 0.33 (37%) in r²SCAN+rVV10, 0.18 (21%) in optB88-vdW and 0.27 (30%) in RPBE. These are too few for a pass.", "A lower arrangement may exist. A fragment that is no step's reactant has seldom had such a start.", "Of 161 random states and tops on covered faces, a search twice as long from another seed found one lower by over 0.1 eV for 29 (18%), by 1.12 eV at most, and only a higher one for 25. It found one for 1 of the 2 that had none.", "In 14 random cases with no spin in the narrower cells, VASP's r²SCAN+rVV10 gave the saddles' heights over their two ends within 0.008 eV of this program's on average (1.0% of their mean size), and 0.04 eV at worst."], "search": "The learned potential PET-MAD relaxed 56 starts, and then 32 changes to the lowest. The starts brought the free molecule down onto the layer or into a hole in it, or took its poses from the clean face, so a lower form may lie behind a barrier. Some were set aside, as it bonded to a spectator (4 starts). Another learned potential relaxed the lowest again. DFT relaxed 5 of the proposed structures.", "reaction": "RhCl(CO)2(g) → RhCl(CO)2*", "its_energy_eV": {"covered": {"rev-vdW-DF2": -3.45, "r²SCAN+rVV10": -3.96, "optB88-vdW": -3.44, "RPBE": -1.64, "range": "2.32 eV, 74% of their mean size (0.52 eV without RPBE)", "signs": "agree"}, "clean": {"rev-vdW-DF2": -3.58, "r²SCAN+rVV10": -4.14, "optB88-vdW": -3.53, "RPBE": -1.92}}, "rise_from_the_clean_face_eV": {"rev-vdW-DF2": 0.13, "r²SCAN+rVV10": 0.18, "optB88-vdW": 0.09, "RPBE": 0.28, "range": "0.19 eV, 112% of their mean size (0.09 eV without RPBE)", "signs": "agree"}, "entrance": "PET-MAD pressed the molecule through the layer onto the slab and lifted it off in several ways, and DFT relaxed only the highest point of the lowest one or two, with the height of its centre held and springs that keep its bonds from stretching far, which can raise it. A point whose layer then moved by over 0.8 Å is passed over, so the easiest way in may be lower. It lay 2.5 Å from the slab, and at -0.51 eV against the free molecule in rev-vdW-DF2. So no clear barrier over the gas was seen, but the potential may hide one further in.", "in_rev-vdW-DF2": {"bonded": "Rh to 3 Rh; C to 1 Rh (×2); Cl to 1 Rh", "bonded_on_the_clean_face": "Rh to 3 Rh; C to 1 Rh (×2); Cl to 2 Rh", "bonds_to_the_slab_Å": {"Rh1–Rh(s)": [2.55, 2.67, 2.71], "C2–Rh(s)": [1.95], "C4–Rh(s)": [1.98], "Cl6–Rh(s)": [2.43]}, "own_bonds_Å": {"Rh1–C2": 2.01, "C2–O3": 1.18, "Rh1–C4": 2.01, "C4–O5": 1.18, "Rh1–Cl6": 2.45}, "bader_charge_e": -0.52, "bader_charges_e": {"Rh1": 0.37, "C2": 0.86, "O3": -1.08, "C4": 0.82, "O5": -1.07, "Cl6": -0.42}, "work_function_eV": {"the_layer_alone": 5.26, "with_it": 5.58}, "wavenumbers_cm-1": "53 73 80 96 114 161 174 205 210 235 379 393 404 408 448 481 1796 1814", "to_the_nearest_spectators_Å": ["O3–Cl(l) 3.55", "Cl6–Cl(l) 3.70", "Cl6–Cl(l) 3.77"], "structure_Å": "Rh1 0.00 0.00 2.13; C2 -0.67 -1.88 1.97; O3 -1.02 -2.58 2.86; C4 -1.82 0.83 2.15; O5 -2.54 1.12 3.04; Cl6 2.23 -0.97 2.41; Rh(s) -1.70 0.78 0.18; Rh(s) -0.36 -1.65 0.06; Rh(s) 1.00 0.77 -0.08; Rh(s) 2.36 -1.55 0.05; Cl(l) -4.42 -2.36 1.85; Cl(l) 3.71 2.37 1.84; Cl(l) 2.35 -4.70 1.84"}, "run_times": ["a search for a fragment's layers with the learned potential PET-MAD (80 atoms): 1,320 s on 16 vCPUs (AMD EPYC).", "anneals by molecular dynamics, and relaxations with a learned potential, and not DFT (67 atoms): 103 s on one shared H100.", "relaxations with a learned potential, and not DFT, 2 runs (67 to 73 atoms): 1 to 2 s each on one shared H100.", "rev-vdW-DF2 relaxation of a slab in our DFT code, 10 runs (67 to 73 atoms): 30 to 177 s each on 16 vCPUs (AMD EPYC).", "rev-vdW-DF2 single point on a slab in our DFT code, with a search for lower electronic states, 7 runs (67 to 73 atoms): 19 to 300 s each on 16 vCPUs (AMD EPYC).", "a search for a fragment's poses with the learned potential PET-MAD (70 atoms): 605 s on 16 vCPUs (AMD EPYC).", "a search for a fragment's poses among spectators with the learned potential PET-MAD, 2 runs (73 atoms): 411 to 463 s each on 16 vCPUs (AMD EPYC).", "r²SCAN+rVV10 single point on a slab in our DFT code, with a search for lower electronic states, 4 runs (67 to 73 atoms): 110 to 181 s each on 16 vCPUs (AMD EPYC).", "optB88-vdW single point on a slab in our DFT code, with a search for lower electronic states, 4 runs (67 to 73 atoms): 36 to 71 s each on 16 vCPUs (AMD EPYC).", "RPBE single point on a slab in our DFT code, with a search for lower electronic states, 4 runs (67 to 73 atoms): 35 to 49 s each on 16 vCPUs (AMD EPYC).", "rev-vdW-DF2 force constants of an adsorbate by finite differences in our DFT code (73 atoms): 474 s on 16 vCPUs (AMD EPYC).", "rev-vdW-DF2 relaxation with a molecule's height held in our DFT code, with the learned potential PET-MAD choosing the steps (73 atoms): 428 s on 16 vCPUs (AMD EPYC)."]}